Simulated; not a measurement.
{"material": "amorphous As₂₄Sn₁₀Se₆₆", "family": "selector and phase-change alloys", "design": {"base": "Se", "second": "As", "second_percent": 24, "third": "Sn", "third_percent": 10, "fourth": null, "fourth_percent": 0}, "nominal_atomic_percent": {"As": 24.0, "Se": 66.0, "Sn": 10.0}, "method": "One cell of this glass, which learned potentials quenched from the melt and DFT then relaxed. One cell's values scatter about the glass's. The melts were cooled under a load, which was chosen to bring six trial glasses near their measured densities. So fast a quench leaves more disorder than a real glass has, and the composition may really crystallise or unmix. VASP then calculated the cells in r²SCAN+rVV10 at one k-point, without spin. A cell counts as relaxed if no force is over 0.15 eV/Å. A learned potential proposes how the ions follow a strain or a field, and directions in which it slides are pinned. That can leave one cell's modulus a fifth too high. The moduli are Voigt's averages, an upper bound. Neighbours are counted within 0.4 Å of the sum of their covalent radii but not across four-membered rings, and their means are over the atoms. The mean bond length averages each kind of bond's median. The formation energy is from the elements' crystals and molecules, whose runs had their own cutoff and k-meshes, with no correction. The electrons' responses are plain r²SCAN's. The spectrum is of independent electrons on a finer mesh, with the empty bands raised by HSE06's shift. Tauc's line is fitted where α is 100,000 to 400,000 per cm. The index is at 1550 nm, from that spectrum alone. The index leaves out the defects' absorption, below the Tauc gap or under 0.25 eV in r²SCAN. A nearly gapless cell's index can be a fifth from the others'.", "check_against_measurements": {"summary": "Against measurements on chalcogenide films and glasses, this method's mean error, and its root-mean-square error in a change, were: density 3% low and 4% (32 cases, and 1 with no value); Young's modulus 14% low and 20% (32 cases); index 7% high and 11% (18 cases); dielectric constant κ 4% high and 24% (8 cases, and 2 with no value); Tauc gap 22% low and 29% (27 cases). Over amorphous materials of all sorts, they were 1% high and 2% for 50 bond lengths, and 1% high and 13% for 53 coordination numbers. Between like materials the Tauc gap did no better than predicting no change. There were too few cases to judge dielectric constant κ. No formation energy or thermal conductivity was compared.", "properties": {"density": {"bar": "met", "least_change_taken_as_resolved": "10%"}, "Young's modulus": {"bar": "missed, with an error in a change of 20%, against a bar of 13% and 44% for predicting no change", "least_change_taken_as_resolved": "22%"}, "refractive index": {"bar": "missed, with an error in a change of 11%, against a bar of 3.5% and 22% for predicting no change", "least_change_taken_as_resolved": "13%"}, "mean bond length": {"bar": "missed, with an error in a change of 2.7% among films, against a bar of 2% and 22% for predicting no change", "least_change_taken_as_resolved": "4%"}, "mean coordination number": {"bar": "missed, with an error in a change of 13% (15% among films), against a bar of 10% and 69% for predicting no change", "least_change_taken_as_resolved": "17%"}}, "failed": {"Tauc gap, between like materials": "an error in a change of 29%, against a bar of 9% and 24% for predicting no change"}}, "atoms_in_the_cell": {"As": 24, "Se": 66, "Sn": 10}, "density_g_per_cm3": 4.497, "youngs_modulus_gpa": 15.921, "mean_coordination": 2.44, "mean_bond_length_angstrom": 2.465, "formation_energy_ev_per_atom": -0.107, "static_dielectric_constant": 10.064, "refractive_index": 2.74, "tauc_gap_ev": 1.494, "bulk_modulus_gpa": 13.197, "shear_modulus_gpa": 6.128, "electronic_dielectric_constant": 7.277, "hse06_gap_between_levels_at_gamma_ev": 1.814, "failures": [], "structure_from_the_learned_potential": {"cubic_cell_side_angstrom": 14.478, "positions_angstrom": {"As": [[13.051, 5.1, 14.462], [9.949, 13.464, 1.748], [0.641, 10.215, 7.547], [10.762, 12.647, 11.073], [11.945, 1.128, 13.75], [9.071, 9.578, 11.073], [13.381, 4.299, 6.177], [11.651, 1.935, 8.486], [9.973, 7.789, 8.364], [1.912, 9.056, 4.514], [4.771, 6.408, 10.279], [2.211, 0.626, 7.456], [9.627, 10.126, 2.263], [7.053, 12.013, 3.384], [14.217, 7.928, 13.43], [7.765, 11.335, 13.668], [3.445, 6.109, 5.874], [8.072, 2.824, 9.72], [8.011, 2.493, 2.12], [5.55, 13.231, 6.002], [14.099, 11.54, 12.676], [5.174, 4.0, 0.533], [13.224, 10.478, 5.984], [1.793, 12.737, 4.675]], "Se": [[11.857, 2.464, 6.116], [14.271, 11.662, 9.271], [12.775, 5.016, 3.95], [11.502, 13.331, 14.36], [2.53, 0.406, 9.836], [6.781, 4.622, 8.698], [7.99, 1.077, 0.131], [12.097, 6.763, 12.975], [0.498, 10.119, 10.952], [6.403, 1.533, 10.789], [2.607, 12.752, 6.964], [2.937, 7.435, 7.821], [1.919, 12.043, 13.199], [2.988, 1.958, 13.198], [2.674, 9.345, 2.239], [8.661, 9.226, 4.315], [2.952, 0.236, 3.852], [4.343, 0.068, 13.002], [14.387, 6.794, 1.083], [10.549, 1.599, 11.793], [4.754, 2.218, 2.122], [6.2, 6.224, 12.24], [2.922, 7.84, 13.38], [6.548, 8.27, 1.295], [6.256, 12.595, 8.276], [4.294, 1.841, 6.989], [7.45, 4.643, 1.192], [3.561, 5.234, 1.864], [3.136, 8.028, 11.042], [11.027, 3.908, 11.87], [6.498, 8.869, 9.144], [5.18, 7.559, 5.008], [8.427, 12.742, 11.766], [10.514, 8.236, 5.309], [14.077, 6.381, 9.809], [11.44, 8.585, 1.942], [1.533, 6.67, 4.497], [10.831, 0.784, 3.136], [14.059, 13.747, 4.858], [5.529, 11.043, 4.987], [7.719, 7.938, 7.331], [11.866, 14.051, 7.954], [8.17, 4.833, 4.563], [9.893, 13.213, 8.881], [5.242, 12.503, 1.828], [11.327, 10.322, 10.757], [1.022, 3.339, 5.493], [8.533, 1.774, 7.543], [10.403, 2.748, 1.907], [14.218, 9.844, 3.878], [9.087, 9.342, 13.464], [9.414, 7.244, 10.632], [10.726, 5.505, 7.862], [3.216, 4.407, 10.522], [10.12, 6.681, 1.6], [11.113, 11.813, 3.112], [13.837, 0.53, 12.414], [14.362, 2.329, 1.648], [0.42, 4.276, 13.072], [5.065, 10.564, 8.406], [13.563, 9.989, 14.417], [13.401, 8.528, 7.365], [1.672, 13.039, 0.831], [13.939, 2.324, 9.209], [5.779, 10.659, 12.442], [7.59, 13.886, 4.771]], "Sn": [[8.666, 4.28, 6.968], [4.461, 7.527, 2.564], [13.445, 4.198, 10.935], [10.411, 5.987, 4.054], [1.473, 5.203, 8.347], [0.983, 0.831, 14.368], [5.658, 0.258, 0.726], [4.307, 2.226, 9.506], [0.656, 1.387, 3.896], [5.443, 8.345, 13.481]]}}, "structure_relaxed_by_dft": {"cubic_cell_side_angstrom": 14.465, "positions_angstrom": {"As": [[13.014, 5.136, 0.039], [9.987, 13.433, 1.789], [0.699, 10.293, 7.418], [10.737, 12.591, 10.96], [11.954, 1.217, 13.653], [9.008, 9.501, 11.048], [13.393, 4.343, 6.092], [11.582, 2.017, 8.422], [10.05, 7.69, 8.329], [1.912, 9.088, 4.44], [4.705, 6.371, 10.431], [2.096, 0.731, 7.648], [9.693, 10.127, 2.255], [6.731, 11.76, 3.445], [14.173, 7.98, 13.362], [7.844, 11.309, 13.642], [3.509, 6.146, 5.867], [8.041, 2.803, 9.677], [8.108, 2.459, 2.113], [5.544, 13.365, 6.202], [14.065, 11.552, 12.512], [5.228, 3.959, 0.599], [13.234, 10.446, 5.864], [1.826, 12.706, 4.818]], "Se": [[11.86, 2.499, 6.039], [14.197, 11.711, 9.123], [12.775, 5.055, 3.871], [11.555, 13.422, 14.391], [2.449, 0.463, 10.023], [6.768, 4.674, 8.784], [8.073, 0.959, 0.174], [12.062, 6.73, 12.95], [0.482, 10.147, 10.77], [6.383, 1.62, 10.916], [2.75, 12.9, 7.087], [2.954, 7.338, 7.885], [1.869, 12.049, 13.118], [3.039, 1.869, 13.263], [2.764, 9.349, 2.194], [8.676, 9.293, 4.321], [2.912, 0.14, 3.788], [4.388, 14.422, 13.075], [14.37, 6.872, 1.049], [10.575, 1.608, 11.662], [4.881, 2.163, 2.218], [6.128, 6.192, 12.39], [2.917, 8.002, 13.466], [6.647, 8.284, 1.365], [6.345, 12.306, 8.287], [4.074, 2.098, 7.211], [7.56, 4.566, 1.054], [3.686, 5.211, 2.041], [3.182, 8.136, 11.124], [10.939, 3.936, 11.836], [6.547, 8.601, 9.116], [5.124, 7.773, 5.09], [8.417, 12.695, 11.673], [10.507, 8.22, 5.289], [14.124, 6.413, 9.84], [11.434, 8.512, 1.907], [1.596, 6.685, 4.481], [10.81, 0.742, 3.253], [14.069, 13.749, 5.01], [4.846, 11.435, 4.974], [7.839, 7.848, 7.254], [11.854, 14.121, 7.927], [8.109, 4.82, 4.494], [9.873, 13.255, 8.8], [5.333, 12.29, 1.529], [11.231, 10.253, 10.539], [1.049, 3.343, 5.463], [8.399, 1.803, 7.437], [10.512, 2.677, 1.958], [14.206, 9.808, 3.732], [9.236, 9.37, 13.465], [9.375, 7.17, 10.588], [10.717, 5.401, 7.765], [3.071, 4.433, 10.761], [10.052, 6.646, 1.559], [11.268, 11.759, 3.033], [13.862, 0.521, 12.372], [14.401, 2.351, 1.658], [0.361, 4.226, 13.089], [5.154, 10.256, 8.264], [13.399, 10.027, 14.26], [13.535, 8.529, 7.27], [1.601, 12.944, 0.816], [13.857, 2.434, 9.19], [5.906, 10.565, 12.346], [7.444, 13.744, 4.495]], "Sn": [[8.525, 4.327, 6.93], [4.56, 7.542, 2.615], [13.361, 4.274, 10.96], [10.374, 5.974, 4.014], [1.497, 5.112, 8.429], [0.969, 0.771, 14.375], [5.72, 0.203, 0.79], [4.208, 2.298, 9.75], [0.64, 1.346, 3.9], [5.452, 8.377, 13.572]]}}, "run_times": ["melt and quench on a learned NEP in LAMMPS, and an anneal on PET-MAD-S 1.6, 6 runs (100 atoms): 1,323 to 1,416 s each on 4 vCPUs (AMD EPYC).", "r²SCAN+rVV10 relaxation in VASP, 6 runs (100 atoms): 397 to 1,847 s each on 16 vCPUs (AMD EPYC).", "r²SCAN response to a field in VASP, 4 runs (100 atoms): 1,654 to 3,135 s each on 16 vCPUs (AMD EPYC, Intel Xeon).", "r²SCAN+rVV10 force constants in VASP, 4 runs (100 atoms): 474 to 960 s each on 16 vCPUs (AMD EPYC).", "r²SCAN+rVV10 elastic constants in VASP, 6 runs (100 atoms): 665 to 1,890 s each on 16 vCPUs (AMD EPYC, Intel Xeon).", "HSE06 levels in VASP, 4 runs (100 atoms): 200 to 281 s each on 16 vCPUs (AMD EPYC, Intel Xeon).", "r²SCAN optical spectrum in VASP, 4 runs (100 atoms): 364 to 980 s each on 16 vCPUs (AMD EPYC, Intel Xeon)."]}